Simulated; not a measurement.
{"formula": "Ti3SnB", "space_group": "Pm-3m", "property": "orbital make-up of the electronic states", "method": {"name": "r²SCAN, with Löwdin's projections of the states", "program": "our DFT code", "known_error": "In our tests on 61 crystals, our DFT code and VASP agreed within 0.05 eV on a centre and 1 point on a share nine times in ten, but another choice of orbitals often changes a share by 10 to 60% of itself, and typically moves a centre by 0.1 eV, or by 0.3 for an early metal's d and 0.7 for a metal's p."}, "notes": ["Our DFT code projects the states on free atoms' orbitals, made orthogonal by Löwdin's method, and our own script averages over energy, so counts and shares are approximate.", "A shell's centre is the mean energy of the middle 80% of its filled states, over all its element's atoms, and its marks are the means around their 10% and 90% points. Its count includes its share of the bonds, so a formally empty shell has one too.", "Energies are from the Fermi level, and states are counted down to −17 eV. A shell may have gaps between its marks, so its centre is a mean and needn't be a level. Weight in a distant band can pull a mark far out, and the centre too.", "Densities of states are of both spins, and are converged to about 5%, except beside narrow peaks and in dips. Those at the Fermi level are averaged over about 0.1 eV, so beside a steep edge they take in its tail.", "The rest of the states lies in shells that aren't named, such as most elements' outer s, or in no orbital, as between the atoms. Most metals' empty p shells aren't projected on, so their neighbours' counts and shares take in part of that weight.", "These states are calculated without spin–orbit coupling, which would split Sn 5p."], "values": {"filled_shells": {"Ti 3d": {"electrons_per_atom": 2.9, "centre_eV": -2.02, "lower_mark_eV": -5.2, "upper_mark_eV": -0.3}, "Sn 5s": {"electrons_per_atom": 1.4, "centre_eV": -8.23, "lower_mark_eV": -9.3, "upper_mark_eV": -6.5}, "Sn 5p": {"electrons_per_atom": 3.2, "centre_eV": -3.08, "lower_mark_eV": -4.8, "upper_mark_eV": -2.1}, "B 2p": {"electrons_per_atom": 2.7, "centre_eV": -2.83, "lower_mark_eV": -4.8, "upper_mark_eV": -1.7}}, "states_at_the_fermi_level_per_eV_per_atom": 0.64, "mean_states_per_eV_per_atom_in_ranges_from_the_fermi_level": {"−1.5 to 0 eV": 0.44, "−0.3 to 0 eV": 0.61, "0 to 0.3 eV": 0.61, "0 to 1.5 eV": 1.09}, "shares_at_the_fermi_level_percent": {"Ti 3d": 95, "B 2p": 1, "Sn 5p": 1, "the rest": 4}, "states_at_the_fermi_level_per_eV_per_atom_of_its_element": {"Ti 3d": 1.0, "Sn 5s": 0.0, "Sn 5p": 0.018, "B 2p": 0.032}}, "structure": {"cell": {"a": 4.304}, "sites": [["Ti", "3c", 0, 0.5, 0.5], ["Sn", "1a", 0, 0, 0], ["B", "1b", 0.5, 0.5, 0.5]], "relaxed_in": "r²SCAN", "starting_structure": "a calculated one from the Alexandria database"}, "ground_state": {"method": "r²SCAN", "program": "our DFT code", "energy_above_hull_meV_per_atom": 60, "magnetic_order": "none"}, "notes_on_the_results": {"notes": ["Within 1.5 eV of the Fermi level the density of states, per eV and atom and averaged over about 0.1 eV, is highest (2.17) at +0.60 eV. It stays above half of that from +0.43 to +0.83 eV. Within 1.5 eV of the Fermi level it is lowest (0.21) at −1.20 eV."]}, "run_times": {"this_property": ["Our DFT code, r²SCAN single point with density of states (5 atoms, 8×8×8 k-mesh, 15×15×15 k-mesh for the density of states): 17 s on 4 vCPUs (Intel Xeon)."]}}